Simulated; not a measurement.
{"formula": "Fr3IBr2", "space_group": "P-3m1", "property": "electric field gradients and quadrupole couplings", "method": {"name": "r²SCAN+rVV10", "program": "dft", "known_error": "In our tests on 74 crystals, 83 quadrupole couplings of various elements lay typically 10% from the measured ones, and within 25% four times in five, though small ones can be far off."}, "notes": ["The gradients are for atoms at rest. Vzz is the tensor's principal value of largest size. A coupling is the size of eQVzz/h, for the isotope's tabulated quadrupole moment Q (Stone, IAEA, INDC(NDS)-0833, 2021). A site's number counts its element's sites in the structure's order.", "Spin–orbit coupling is left out, which can move the gradients at and beside I. In our tests it moved some heavy elements' by next to nothing, and Bi's in Bi₂Se₃ by over half.", "We haven't compared a gradient at Fr1 and Fr2 with measurement, so the known error doesn't cover it.", "The remaining notes are on the crystal's structure and ground state.", "Nearly all the compounds of Fr from which the hull is built are copies of like elements' compounds, so a missing competing phase is likelier than usual.", "The gap of a halide in r²SCAN+rVV10 is typically 25 to 35% too narrow, by our tests.", "With spin–orbit coupling a gap in r²SCAN+rVV10 is usually too narrow, so it needn't be nearer the real one than the gap without."], "structure": {"cell": {"a": 5.317, "c": 12.995}, "sites": [["Fr", "1a", 0, 0, 0], ["Fr", "2d", "1/3", "2/3", 0.3169], ["I", "1b", 0, 0, 0.5], ["Br", "2d", "1/3", "2/3", 0.8417]], "relaxed_in": "r²SCAN+rVV10", "starting_structure": "a guess, made by putting other elements into another crystal's structure, with its cell estimated from like compounds, by learned potentials and a fit to DFT's volumes"}, "values": {"sites": {"Fr1": {"Vzz_1e21_V_per_m2": 4.02, "asymmetry": 0.0}, "Fr2": {"Vzz_1e21_V_per_m2": -1.02, "asymmetry": 0.0}, "I": {"Vzz_1e21_V_per_m2": 1.94, "asymmetry": 0.0, "isotope": "127I", "quadrupole_coupling_size_MHz": 32.2, "highest_NQR_line_MHz": 9.66}, "Br": {"Vzz_1e21_V_per_m2": -0.49, "asymmetry": 0.0, "Vzz_axis": "along c", "isotope": "79Br", "quadrupole_coupling_size_MHz": 3.64, "highest_NQR_line_MHz": 1.82}}}, "ground_state": {"method": "r²SCAN+rVV10", "program": "dft", "energy_above_hull_meV_per_atom": 58, "magnetic_order": "none"}, "notes_on_the_results": {"notes": ["By Löwdin's projections, Br's p orbital along the axis of Vzz holds 1.93 electrons, and the two across it 1.93 each on average. These counts move charge from anions to cations, so they compare only between sites with like neighbours, and to about 0.03 electron. In our tests an imbalance of under 0.2 electron followed the gradient poorly."]}, "run_times": {"this_property": ["r²SCAN+rVV10 single point with electric field gradients (6 atoms, 144 k-points): 15 s on 4 vCPUs (Intel Xeon).", "r²SCAN+rVV10 single point (6 atoms, 144 k-points): 23 s on 4 vCPUs (Intel Xeon).", "Together these used 2.5 vCPU-minutes."]}}